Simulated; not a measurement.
{"formula": "Y6SnTe5", "space_group": "C2/m", "property": "band gap", "method": {"name": "HSE06, without phonons or spin–orbit coupling, but for the values that name the coupling", "program": "dft", "known_error": "In our tests HSE06 closed several narrow gaps, of up to 0.3 eV, and an optical one of 0.75 eV. A zero can also be false where the real crystal has a lower symmetry."}, "notes": ["The calculation keeps the crystal's symmetry, so it could miss a gap that needs orbitals or charges to order, or atoms to pair."], "structure": {"cell": {"a": 7.548, "b": 13.055, "c": 7.547, "beta": 109.44}, "sites": [["Y", "4i", 0.2398, 0, 0.7543], ["Y", "8j", 0.2417, 0.162, 0.2425], ["Sn", "2a", 0, 0, 0], ["Te", "2d", 0, 0.5, 0.5], ["Te", "4g", 0, 0.3344, 0], ["Te", "4h", 0, 0.1708, 0.5]], "relaxed_in": "r²SCAN+rVV10", "starting_structure": "a calculated one from the Alexandria database"}, "values": {"band_gap_eV": 0.0, "band_gap_with_spin_orbit_eV": 0.0}, "ground_state": {"method": "r²SCAN+rVV10", "program": "dft", "energy_above_hull_meV_per_atom": 6, "band_gap_eV": 0.0, "band_gap_with_spin_orbit_eV": 0.0, "magnetic_order": "none"}, "notes_on_the_results": {"notes": ["When HSE06 is made self-consistent with spin–orbit coupling, there is still no gap."]}, "run_times": {"this_property": ["HSE06 single point with band energies (12 atoms, 36 k-points, bands at 10 k-points): 41 s on 16 vCPUs (AMD EPYC).", "r²SCAN+SOC single point with band energies (12 atoms, 84 k-points, with a search for the band edges over many further k-points): 34 s on 16 vCPUs (AMD EPYC).", "HSE06+SOC single point with band energies (12 atoms, 36 k-points, bands at 4 k-points): 3.0 min on 32 vCPUs (AMD EPYC).", "r²SCAN single point (12 atoms, 3×3×3 k-mesh): 10 s on 4 vCPUs (AMD EPYC).", "r²SCAN single point (12 atoms, 256 k-points): 14 s on 16 vCPUs (AMD EPYC).", "r²SCAN single point with band energies (12 atoms, 135 k-points, bands at 192 k-points): 28 s on 16 vCPUs (AMD EPYC).", "Together these used 2.2 vCPU-hours."]}}